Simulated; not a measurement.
{"formula": "MnNb3Se6", "space_group": "P6_322", "property": "surface energy and work function", "of": {"face": "(1 0 -1 0)", "terminations": ["Nb2Se4, with MnNb2Se4 at 1.75 Å beneath it as cut", "MnNb2Se4, with MnNb2Se4 at 1.77 Å beneath it as cut"]}, "method": {"name": "r²SCAN on a slab", "program": "dft", "known_error": "In our r²SCAN tests on four faces of Fe and Ni, work functions were 0.25 to 1.0 eV too low, and Fe's mean surface energy matched measurement; other magnets' are untested."}, "notes": ["The slab was started in the crystal's magnetic order, and no other was tried at the face.", "The surface stress is rough: in our test on one face of a metal, it went from 0.8 to 1.9 N/m with the mesh and the thickness.", "The moments are sizes, for each element's outermost atoms, however deep those lie. Each is within a sphere whose radius is about 0.4 of its atom's shortest bond, so a change in that bond at the face changes the value by that alone.", "The slab's two sides differ, so its energy and stress are their means, and any pair of numbers is in the order of the terminations.", "The slab is bare and stoichiometric. A learned potential (PET-OMat) chose its cut and starting positions, from which r²SCAN relaxed it, with its middle held. A reconstruction may have been missed, and no other thickness was tried.", "The remaining notes are on the crystal's structure and ground state.", "Without a U, r²SCAN can turn an insulating sulfide or selenide with moments into a metal, as r²SCAN did GaV₄S₈ in our tests, though most such metals had no gap in HSE06 either.", "r²SCAN can give a metal moments that are too large, or that the real one lacks, and can choose the wrong order."], "caution": "Some of these results are doubtful; see the notes after them.", "structure": {"cell": {"a": 6.076, "c": 13.158}, "sites": [["Mn", "2c", "1/3", "2/3", 0.25], ["Nb", "2a", 0, 0, 0], ["Nb", "4f", "1/3", "2/3", 0.0008], ["Se", "12i", 0.006, 0.3337, 0.8744]], "relaxed_in": "r²SCAN", "starting_structure": "a calculated one from the Materials Cloud three-dimensional crystals database, as copied in the data set Massive Atomic Diversity", "slab": {"atoms": 40, "thickness_A": 10.5, "surface_cell": {"a": 6.08, "b": 13.16, "gamma": 90.0}}}, "values": {"mean_surface_energy_J_per_m2": 1.14, "work_function_eV": [4.56, 5.01], "mean_tensile_surface_stress_averaged_over_directions_N_per_m": -0.1, "outer_atoms_move_out_from_slab_middle_A": [{"Se": 0.08, "Nb": -0.39}, {"Se": {"least": 0.1, "greatest": 1.25}, "Nb": -0.38, "Mn": -0.18}], "moment_within_spheres_of_topmost_atoms_μB": [{"Mn": 4.13}, {"Mn": 3.99}], "their_moment_within_spheres_in_the_crystal_μB": [{"Mn": 4.22}, {"Mn": 4.22}]}, "ground_state": {"method": "r²SCAN", "program": "dft", "energy_above_hull_meV_per_atom": 0, "magnetic_order": "ferromagnetic"}, "notes_on_the_results": {"notes": ["Relaxing moves Se atoms by up to 1.6 Å, so the values are of a face that has rearranged, and may no longer end as it was cut.", "The cut breaks 10.0 Nb–Nb (3.51 Å), 10.0 Nb–Se (2.60 to 2.64 Å) and 2.5 Mn–Se (2.63 Å) bonds per nm², for the two new faces together.", "Another cut of this face gives 1.14 J/m²."]}, "run_times": {"this_property": ["The learned potential PET-OMat, first guess at the structure, which DFT may not use (20 atoms): 9 s on 4 vCPUs (Intel Xeon).", "The learned potential PET-OMat, screening and relaxations of candidate slabs, 3 runs (at most 96 atoms): from 39 s (1 face) to 1.9 min (9 faces) on 16 vCPUs, summing to 3.5 min.", "r²SCAN relaxation in a fixed cell, 6 runs (spin-polarised, cell with vacuum): from 3.1 min (20 atoms, 36 k-points, 4 steps) to 16 min (60 atoms, 18 k-points, 7 steps) on 16 vCPUs, summing to 43 min.", "r²SCAN single point, 10 runs (spin-polarised): from 2.1 min (20 atoms, 405 k-points) to 9.7 min (60 atoms, 36 k-points, cell with vacuum) on 16 vCPUs (Intel Xeon), summing to 55 min.", "Together these used 27 vCPU-hours.", "These runs were for 6 cuts of its faces together."]}}